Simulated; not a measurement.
{"formula": "Cs2RaNb2O7", "space_group": "C2/m", "property": "relaxed structure and formation energy", "method": {"name": "r²SCAN", "program": "dft", "known_error": "On oxides and halides in our tests, it missed measured formation enthalpies by 0.07 eV per atom and volumes by 1% on average."}, "notes": ["A learned potential took the relaxation's first steps, and DFT finished it. No distortion of lower symmetry was looked for, except any that an order of spins or orbitals brings, so the crystal may be unstable against one.", "The values with spin–orbit coupling rest on a further run, with no atom moved. All the others leave it out.", "The hull is built from a list of measured and predicted phases of these elements, in the same method. Most of those were relaxed by a learned potential and then loosely by DFT, which in a few left the potential's cell as it was.", "In our tests the cohesive energies of 22 transition metals missed by 0.4 eV per atom on average, and a compound carries its elements' errors in proportion.", "A label such as O1 counts that element's sites, in the structure's order.", "The formation energy is relative to bcc Cs, bcc Ra, bcc Nb and O₂ molecules.", "Our list of phases has no other structure of this formula, so none was compared.", "Nearly all the compounds of Ra from which the hull is built are copies of like elements' compounds, so a missing competing phase is likelier than usual.", "Radium has no stable isotope, so this crystal is radioactive.", "The gap in r²SCAN is typically 20 to 30% too narrow, by our tests."], "structure": {"cell": {"a": 5.858, "b": 5.838, "c": 12.284, "beta": 103.51}, "sites": [["Cs", "4i", 0.1933, 0, 0.3816], ["Ra", "2a", 0, 0, 0], ["Nb", "4i", 0.3872, 0, 0.8186], ["O", "2b", 0, 0.5, 0], ["O", "4i", 0.3417, 0, 0.6661], ["O", "8j", 0.1746, 0.2461, 0.8295]], "relaxed_in": "r²SCAN", "before_relaxation": {"source": "a guess, made by putting other elements into another crystal's structure, with its cell estimated from like compounds, by learned potentials and a fit to DFT's volumes", "space_group": "C2/m", "cell": {"a": 5.815, "b": 5.798, "c": 12.407, "beta": 103.21}, "sites": [["Cs", "4i", 0.1897, 0, 0.3797], ["Ra", "2a", 0, 0, 0], ["Nb", "4i", 0.394, 0, 0.8194], ["O", "2b", 0, 0.5, 0], ["O", "4i", 0.3404, 0, 0.6685], ["O", "8j", 0.1709, 0.2476, 0.8317]]}}, "values": {"formation_energy_eV_per_atom": -2.788, "energy_above_hull_meV_per_atom": 6, "cohesive_energy_eV_per_atom": 5.75, "band_gap_eV": 2.68, "gap_is_direct": false, "least_direct_gap_eV": 3.03, "density_g_per_cm3": 6.42, "volume_Å3_per_atom": 17.02, "magnetic_order": "none", "formation_energy_with_spin_orbit_eV_per_atom": -2.787, "band_gap_with_spin_orbit_eV": 2.64, "least_direct_gap_with_spin_orbit_eV": 2.89, "dimensions_of_bonding": 3, "is_polar": false, "nearest_neighbours_Å": {"Nb–O": 1.83, "Ra–O": 2.89, "Cs–O": 2.92}, "neighbours": {"Cs": "9 O at 2.92 to 3.40 Å", "Ra": "12 O (4 at 2.89, 6 at 2.92 and 2 at 2.93 Å) [RaO₁₂ cuboctahedron]", "Nb": "6 O (3 at 1.83 to 1.93 and 3 at 2.17 to 2.22 Å) [NbO₆ octahedron, uneven bonds, angles 84 to 97°]", "O1": "2 Nb at 2.17 Å (180° apart) and 4 Ra (2 at 2.92 and 2 at 2.93 Å)", "O2": "1 Nb at 1.83 Å and 5 Cs at 2.92 to 3.40 Å", "O3": "2 Nb at 1.93 and 2.22 Å (170° apart), 2 Ra at 2.89 and 2.92 Å and 2 Cs at 3.23 and 3.29 Å"}, "shortest_distances_of_other_pairs_Å": {"Ra–Nb": 3.53, "Cs–Nb": 3.7}, "lowest_mixture_of_other_formulas": [{"formula": "Ra5Nb4O15", "space_group": "P-3m1", "share_of_atoms": 0.4, "formation_energy_eV_per_atom": -3.122, "structure_is_by_analogy": true}, {"formula": "CsNbO3", "space_group": "P2_1/c", "share_of_atoms": 0.333, "formation_energy_eV_per_atom": -2.732, "structure_is_from": "the Materials Project"}, {"formula": "Cs3NbO4", "space_group": "Pnma", "share_of_atoms": 0.267, "formation_energy_eV_per_atom": -2.375, "structure_is_from": "Alexandria"}], "energy_above_that_mixture_meV_per_atom": 6}, "notes_on_the_results": {"notes": ["Through its 12 O, Ra shares faces with 4 Ra and 8 Nb, and corners with 4 Ra. Through its 6 O, Nb shares faces with 4 Ra, and corners with 5 Nb (Nb–O–Nb 170 to 180°). That count leaves out Cs.", "The strongest bonds, judged by their lengths, form a three-dimensional network, which would be layers without the Cs–O bonds of 3.40 Å or more.", "The relaxed crystal is itself among the listed phases, one built by analogy with a form of Cs₂BaNb₂O₇.", "No moments survive from a start with parallel spins.", "The band gap is indirect, from the zone-boundary point k = (0, 1, 0) to Γ. The least direct gap lies at Γ. Here k is in the reciprocal axes of the conventional cell."]}, "run_times": {"relaxation_and_ground_state": ["The learned potential PET-MAD, first guess at the structure, which DFT may not use (12 atoms): 11 s on 4 vCPUs (AMD EPYC).", "r²SCAN single point, 2 runs (12 atoms, 48 k-points): 14 s and 86 s (spin-polarised) on 4 vCPUs (Intel Xeon).", "r²SCAN relaxation (12 atoms, 48 k-points, 12 steps): 2.0 min on 4 vCPUs (Intel Xeon).", "r²SCAN relaxation (12 atoms, 192 k-points, 2 steps): 13 s on 16 vCPUs (Intel Xeon).", "r²SCAN single point with band energies (12 atoms, 48 k-points, bands at 106 k-points): 14 s on 16 vCPUs (Intel Xeon).", "r²SCAN single point with band energies (12 atoms, 48 k-points, bands at 11 k-points): 35 s on 4 vCPUs (Intel Xeon).", "r²SCAN+SOC single point with band energies (12 atoms, 48 k-points, bands at 11 k-points): 27 s on 16 vCPUs (Intel Xeon).", "Together these used 32 vCPU-minutes."]}}